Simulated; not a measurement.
{"formula": "RhAs3", "space_group": "Im-3", "property": "the elastic constants, and the bulk, shear and Young's moduli", "method": {"name": "small strains, starting from the crystal as relaxed in optB88-vdW", "program": "VASP 6.6.1", "run_in": "optB88-vdW", "as_run": ["VASP strained the relaxed crystal, in optB88-vdW."], "in_general": "The cell is strained slightly along each independent direction, its atoms are relaxed, and the elastic constants are read from the stresses, in the ground state's own method and magnetic order. The moduli are Hill's means for a dense polycrystal at 0 K. They say how a perfect crystal gives at first, and nothing of when it yields or breaks. Our DFT code, VASP or ABINIT gives the forces and stresses, and our own scripts fit the constants to them. Outside our DFT code they also relax the atoms, and they correct VASP's stress for its cutoff."}, "notes": ["VASP strained the relaxed crystal, in optB88-vdW."], "structure": {"cell": {"a": 8.58}, "sites": [["Rh", "8c", 0.25, 0.25, 0.25], ["As", "24g", 0, 0.1462, 0.3479]], "relaxed_in": "optB88-vdW", "starting_structure": "a measured one from the Crystallography Open Database"}, "values": {"bulk_modulus_in_GPa": 115, "shear_modulus_in_GPa": 73, "Young's_modulus_in_GPa": 180}, "notes_on_the_results": {"notes": ["Elastic constants in GPa (atoms relaxed under strains of about 2%): C₁₁ = 220, C₁₂ = 62.1, C₄₄ = 68.8.", "A polycrystal, by Hill's mean: bulk modulus 115 GPa, shear modulus 72.7 GPa, Young's modulus 180 GPa, Poisson's ratio 0.24."]}, "run_times": {"this_calculation": ["The learned potential PET-OMat, finite-difference Hessian to precondition DFT's relaxation, 2 runs (16 atoms): 10 to 11 s each on 4 vCPUs (AMD EPYC).", "VASP, optB88-vdW relaxation in a fixed cell for the elastic constants, 2 runs (16 atoms, 8×8×8 k-mesh, 3 steps): 20 to 24 min each on 32 vCPUs.", "Together these used 24 vCPU-hours."]}}